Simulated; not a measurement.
{"material": "amorphous SiO₂/largely crystalline HfO₂ with an oxide layer of 75% La and 25% Ga", "family": "dipole layers between amorphous silica and largely crystalline hafnia", "design": {"dopant": "La", "codopant": "Ga", "share": 25}, "added_cations_1e14_per_cm2": {"Ga": 1.81, "La": 5.44}, "method": "Learned potentials made this structure. NEP89 quenched the two films, and PET-MAD relaxed them, and then, with every mass set to 25 u, melted the middle of the stack at 5000 K, held it at 3200 K for 4.5 ps, cooled it to 1400 K in 9 ps and then to 100 K, and relaxed it. r²SCAN at 500 eV (PAW, Γ point, dipole correction) then relaxed it for up to 12 steps, towards 0.12 eV/Å. Atoms tagged 0 stayed where the potentials put them, and those tagged 2 moved as one body. The undoped stacks' and crystalline oxides' values were calculated beforehand in the DFT code, with the same PAW files. A threshold shift is the vacuum step of a blank, which is the same stack with a layer of HfO₂, less this stack's.", "check_against_measurements": "This method missed its check: for six elements, differences between mean shifts were 0.32 V off, where 0.25 was allowed and predicting no change gives 0.44. That supports a large change's direction, and not its size. The other quantities are unchecked. No measured shift was compared for Ga.", "limits": "There is no silicon channel, gate metal or fixed charge, and the layer was put at the interface by hand. The potentials have no explicit long-range electrostatics. PET-MAD's energies favour large dipoles more than r²SCAN's do, so it probably exaggerates differences between layers. The slab's free faces can set its gap. The melt's height is fixed by an assumed volume for each oxide, which the added thickness mostly repeats.", "note": "This is one small glass. Its step scatters from glass to glass by 0.6 to 1.2 V, depending on the layer, so only the mean of many is a prediction. A state's shares are as the DFT code divides it among the atoms, and another division would give other shares.", "zero_of_the_shifts": "The blank only adds HfO₂ to HfO₂, which should shift nothing, yet its vacuum step lies 0.26 ± 0.05 V from that of the stack with no layer, for an unknown cause. So the zero of these shifts is unsure by about that much, and those from the blank were mostly more negative than the measured ones.", "threshold_shift_of_all_cells_V": {"mean": -0.557, "standard_error": 0.062, "cells": 128, "mean_from_the_stack_with_no_layer": -0.292}, "r2SCAN": {"vacuum_step_hafnia_less_silica_eV": -2.008, "slab_gap_eV": 3.953, "highest_filled_state_shares": {"O": 0.96, "Si": 0.02, "Hf": 0.0, "La": 0.01, "Ga": 0.01}, "lowest_empty_state_shares": {"O": 0.39, "Si": 0.0, "Hf": 0.61, "La": 0.0, "Ga": 0.0}, "threshold_shift_V": 0.837, "largest_force_left_eV_per_angstrom": 0.099, "dopants": {"Ga": {"effective_coordination_number": 3.92, "oxygen_bond_angstrom": 1.849, "share_of_its_oxygens_on_Si": 0.29, "share_of_its_oxygens_on_Hf": 0.43}, "La": {"effective_coordination_number": 4.68, "oxygen_bond_angstrom": 2.379, "share_of_its_oxygens_on_Si": 0.48, "share_of_its_oxygens_on_Hf": 0.48}}, "Si_O_Si_bridges": 41, "oxygens_on_one_Si": 14, "O_O_bonds": 0}, "structure_from_the_learned_potentials": {"cell_angstrom": [10.5, 10.5, 29.0], "elements": "O O O O O Si Si O O O O O O O Si O O Si O O O Si Si Si Si O O Si O O O Si O Si O O O O O O O Si O O O Si O Si O O Si Si O O Si O Si O O Si Si O O O Si O Si O O Si O Si Hf Hf Hf Hf Hf O O O O Hf O O Hf O Hf Hf Hf O O O O Hf O Hf O O O O O O O O O O O O O O O Hf Hf O Hf O Hf O O O Hf O Hf O O O O Hf O Hf O Hf Hf Hf O O O O O O O O O Hf O O La O O La La O Ga O O La O La O O La O Ga O", "tags": "11101111001111100001111010001011000001101101100001000001001011000110000121212121212221212211122211122221221121121221221211112211111121221221221111111111111111111111", "positions_angstrom": [[6.876, 6.234, 16.461], [2.521, 7.4, 10.186], [2.139, 4.787, 9.922], [6.349, 4.383, 5.603], [6.549, 6.367, 9.041], [3.039, 5.932, 10.672], [2.941, 6.159, 13.834], [4.54, 5.512, 10.277], [3.03, 7.819, 5.955], [0.044, 4.913, 8.333], [10.471, 0.386, 9.715], [7.568, 0.304, 13.142], [6.846, 8.98, 9.091], [4.44, 0.487, 17.809], [3.28, 0.793, 10.861], [4.617, 9.996, 6.124], [5.6, 1.878, 5.609], [1.66, 4.864, 8.39], [2.139, 3.711, 7.357], [3.001, 5.856, 12.259], [0.109, 6.918, 12.034], [7.516, 3.496, 10.603], [2.47, 8.704, 9.236], [7.954, 4.515, 5.867], [6.023, 6.121, 10.541], [3.749, 8.804, 8.304], [10.024, 2.492, 7.289], [2.183, 3.877, 5.736], [6.316, 2.77, 9.826], [4.959, 3.397, 7.682], [1.871, 1.312, 11.572], [8.451, 1.614, 12.877], [3.728, 3.622, 5.307], [8.817, 10.15, 6.003], [9.662, 0.844, 5.272], [1.021, 2.878, 5.141], [1.15, 9.013, 8.302], [6.784, 1.717, 19.026], [7.043, 4.963, 11.107], [2.187, 6.271, 7.794], [7.616, 2.701, 12.002], [5.276, 0.363, 16.323], [5.723, 0.973, 8.082], [9.661, 8.446, 9.904], [2.675, 9.977, 10.172], [6.803, 7.678, 8.154], [1.872, 5.429, 5.328], [10.202, 9.527, 8.786], [5.679, 7.827, 6.985], [3.644, 8.268, 18.288], [5.149, 3.364, 6.055], [10.038, 2.383, 5.661], [9.385, 9.998, 7.505], [8.171, 4.303, 7.483], [5.798, 0.552, 6.5], [3.879, 1.851, 9.765], [9.48, 3.697, 8.231], [8.848, 3.365, 5.121], [9.83, 1.374, 12.072], [4.233, 8.568, 6.79], [9.939, 8.291, 11.544], [8.895, 3.36, 9.725], [7.244, 10.468, 6.12], [8.555, 5.945, 5.351], [9.135, 7.288, 6.07], [4.346, 0.304, 11.971], [5.16, 2.283, 8.845], [8.223, 7.359, 7.429], [0.26, 7.228, 6.248], [1.817, 6.752, 6.283], [8.934, 8.699, 5.268], [0.436, 0.536, 11.272], [0.947, 1.351, 23.443], [4.936, 4.94, 19.703], [3.541, 3.102, 22.358], [10.216, 8.36, 19.692], [8.79, 6.601, 22.334], [4.148, 3.062, 20.118], [2.425, 4.85, 22.062], [1.373, 4.745, 18.518], [7.67, 4.852, 22.05], [2.414, 10.068, 18.318], [4.912, 3.106, 23.831], [7.354, 10.096, 23.868], [6.206, 1.35, 23.454], [9.008, 10.148, 20.139], [3.542, 6.603, 22.355], [8.044, 3.178, 18.427], [8.788, 10.101, 22.334], [2.098, 3.099, 23.879], [2.19, 9.746, 16.243], [9.058, 5.074, 18.198], [1.029, 8.307, 18.046], [6.207, 4.851, 23.451], [10.156, 3.101, 23.81], [0.951, 4.849, 23.445], [1.026, 9.929, 19.915], [0.829, 2.607, 15.817], [8.945, 6.647, 20.193], [4.951, 1.358, 21.872], [4.952, 8.352, 21.871], [7.355, 6.602, 23.866], [2.097, 6.602, 23.871], [8.79, 8.383, 18.184], [7.671, 8.351, 22.047], [10.199, 1.355, 21.853], [6.251, 10.016, 20.01], [9.682, 10.449, 15.338], [10.199, 8.355, 21.855], [6.886, 0.3, 16.66], [5.05, 9.439, 15.486], [6.208, 8.349, 23.45], [10.328, 5.063, 19.736], [7.355, 3.102, 23.868], [0.95, 8.352, 23.442], [0.956, 6.747, 20.085], [3.54, 10.104, 22.354], [4.911, 10.104, 23.826], [2.237, 6.615, 16.569], [2.096, 10.102, 23.875], [4.991, 1.224, 19.741], [6.602, 4.473, 18.75], [7.58, 10.108, 18.488], [6.196, 6.65, 19.837], [10.158, 6.602, 23.809], [4.911, 6.603, 23.831], [3.689, 10.139, 20.164], [7.573, 6.599, 18.322], [3.697, 6.592, 20.264], [5.083, 8.356, 19.729], [10.412, 7.836, 14.935], [2.353, 6.6, 18.625], [8.788, 3.102, 22.335], [10.5, 1.174, 19.682], [2.423, 1.354, 22.06], [10.199, 4.85, 21.857], [9.246, 1.243, 18.042], [2.426, 8.355, 22.061], [4.949, 4.856, 21.872], [4.533, 1.408, 15.344], [10.155, 10.107, 23.808], [7.67, 1.351, 22.056], [9.447, 3.099, 20.048], [9.609, 1.783, 15.938], [0.493, 9.535, 11.922], [3.102, 7.757, 14.185], [7.268, 4.431, 14.72], [8.848, 5.611, 14.149], [6.319, 8.423, 18.05], [3.251, 10.224, 14.146], [8.303, 8.987, 14.66], [8.099, 3.143, 16.494], [10.453, 6.339, 13.768], [1.597, 1.414, 18.53], [3.987, 5.351, 17.994], [4.686, 7.219, 16.241], [1.505, 5.468, 14.284], [6.538, 9.522, 11.201], [8.756, 2.458, 14.214], [8.54, 8.544, 12.314], [2.344, 4.117, 16.295], [4.066, 5.361, 14.732], [1.244, 8.134, 16.112], [5.947, 7.387, 11.519]]}, "structure_after_r2SCAN": {"cell_angstrom": [10.5, 10.5, 29.0], "elements": "O O O O O Si Si O O O O O O O Si O O Si O O O Si Si Si Si O O Si O O O Si O Si O O O O O O O Si O O O Si O Si O O Si Si O O Si O Si O O Si Si O O O Si O Si O O Si O Si Hf Hf Hf Hf Hf O O O O Hf O O Hf O Hf Hf Hf O O O O Hf O Hf O O O O O O O O O O O O O O O Hf Hf O Hf O Hf O O O Hf O Hf O O O O Hf O Hf O Hf Hf Hf O O O O O O O O O Hf O O La O O La La O Ga O O La O La O O La O Ga O", "tags": "11101111001111100001111010001011000001101101100001000001001011000110000121212121212221212211122211122221221121121221221211112211111121221221221111111111111111111111", "positions_angstrom": [[6.791, 6.456, 16.347], [2.535, 7.417, 10.185], [2.129, 4.792, 9.922], [6.349, 4.383, 5.603], [6.535, 6.375, 9.04], [3.032, 5.939, 10.657], [2.885, 6.252, 13.79], [4.529, 5.496, 10.267], [3.03, 7.819, 5.955], [0.044, 4.913, 8.333], [10.458, 0.394, 9.715], [7.538, 0.329, 13.114], [6.848, 8.986, 9.078], [4.31, 0.65, 17.722], [3.266, 0.815, 10.826], [4.617, 9.996, 6.124], [5.6, 1.878, 5.609], [1.66, 4.864, 8.39], [2.139, 3.711, 7.357], [2.983, 5.866, 12.241], [0.11, 6.931, 11.984], [7.508, 3.504, 10.574], [2.467, 8.713, 9.23], [7.954, 4.515, 5.867], [6.006, 6.113, 10.531], [3.749, 8.804, 8.304], [10.024, 2.492, 7.289], [2.183, 3.877, 5.736], [6.302, 2.784, 9.809], [4.959, 3.397, 7.682], [1.863, 1.31, 11.576], [8.42, 1.643, 12.854], [3.728, 3.622, 5.307], [8.817, 10.15, 6.003], [9.662, 0.844, 5.272], [1.021, 2.878, 5.141], [1.15, 9.013, 8.302], [6.637, 1.903, 18.945], [7.041, 4.969, 11.09], [2.187, 6.271, 7.794], [7.588, 2.697, 11.957], [5.14, 0.523, 16.236], [5.723, 0.973, 8.082], [9.653, 8.453, 9.893], [2.657, 10.0, 10.15], [6.803, 7.678, 8.154], [1.872, 5.429, 5.328], [10.202, 9.527, 8.786], [5.679, 7.827, 6.985], [3.511, 8.443, 18.21], [5.149, 3.364, 6.055], [10.038, 2.383, 5.661], [9.385, 9.998, 7.505], [8.171, 4.303, 7.483], [5.798, 0.552, 6.5], [3.852, 1.874, 9.735], [9.48, 3.697, 8.231], [8.848, 3.365, 5.121], [9.824, 1.383, 12.094], [4.233, 8.568, 6.79], [9.926, 8.302, 11.525], [8.896, 3.351, 9.721], [7.244, 10.468, 6.12], [8.555, 5.945, 5.351], [9.135, 7.288, 6.07], [4.343, 0.331, 11.925], [5.151, 2.285, 8.834], [8.223, 7.359, 7.429], [0.26, 7.228, 6.248], [1.817, 6.752, 6.283], [8.934, 8.699, 5.268], [0.417, 0.548, 11.27], [0.819, 1.532, 23.348], [4.818, 5.116, 19.608], [3.414, 3.283, 22.263], [10.08, 8.536, 19.586], [8.662, 6.783, 22.239], [4.014, 3.245, 20.037], [2.297, 5.031, 21.967], [1.245, 4.918, 18.437], [7.542, 5.034, 21.955], [2.279, 10.235, 18.221], [4.784, 3.287, 23.736], [7.227, 10.277, 23.773], [6.079, 1.531, 23.359], [8.873, 10.323, 20.054], [3.415, 6.784, 22.26], [7.913, 3.352, 18.348], [8.66, 10.282, 22.238], [1.971, 3.28, 23.784], [2.089, 9.888, 16.152], [8.93, 5.256, 18.112], [0.894, 8.471, 17.952], [6.079, 5.032, 23.356], [10.029, 3.282, 23.714], [0.823, 5.03, 23.35], [0.894, 10.095, 19.815], [0.721, 2.764, 15.778], [8.806, 6.83, 20.097], [4.824, 1.539, 21.777], [4.824, 8.533, 21.776], [7.228, 6.783, 23.77], [1.97, 6.783, 23.776], [8.657, 8.565, 18.08], [7.543, 8.532, 21.952], [10.071, 1.536, 21.758], [6.113, 10.208, 19.933], [9.582, 10.539, 15.415], [10.072, 8.536, 21.76], [6.742, 0.501, 16.594], [4.948, 9.604, 15.395], [6.08, 8.53, 23.354], [10.193, 5.24, 19.638], [7.227, 3.284, 23.772], [0.823, 8.534, 23.347], [0.815, 6.925, 19.993], [3.412, 10.286, 22.259], [4.783, 10.286, 23.731], [2.14, 6.779, 16.491], [1.968, 10.283, 23.78], [4.849, 1.409, 19.645], [6.472, 4.652, 18.644], [7.436, 10.3, 18.408], [6.06, 6.83, 19.737], [10.03, 6.784, 23.714], [4.783, 6.784, 23.736], [3.553, 10.318, 20.074], [7.449, 6.787, 18.23], [3.565, 6.763, 20.174], [4.952, 8.544, 19.638], [10.334, 7.91, 14.859], [2.224, 6.766, 18.543], [8.66, 3.283, 22.24], [10.376, 1.347, 19.602], [2.296, 1.535, 21.964], [10.071, 5.031, 21.762], [9.112, 1.416, 17.987], [2.298, 8.536, 21.966], [4.822, 5.037, 21.777], [4.376, 1.56, 15.266], [10.027, 10.288, 23.713], [7.543, 1.532, 21.961], [9.317, 3.281, 19.965], [9.521, 1.906, 15.907], [0.474, 9.548, 11.918], [3.024, 7.858, 14.09], [7.173, 4.561, 14.635], [8.763, 5.728, 14.057], [6.186, 8.61, 17.971], [3.144, 10.362, 14.026], [8.254, 9.045, 14.636], [8.005, 3.296, 16.428], [10.394, 6.397, 13.717], [1.47, 1.585, 18.452], [3.863, 5.512, 17.913], [4.576, 7.4, 16.164], [1.454, 5.552, 14.251], [6.52, 9.504, 11.192], [8.678, 2.516, 14.177], [8.525, 8.543, 12.291], [2.27, 4.252, 16.242], [4.022, 5.491, 14.704], [1.142, 8.285, 16.032], [5.911, 7.369, 11.52]]}, "run_times": ["melt and quench of 2 cells with the learned potential PET-MAD, 64 runs (164 atoms): 2,234 to 7,259 s each on 4 vCPUs (AMD EPYC, Intel Xeon).", "r²SCAN relaxation, 128 runs (164 atoms): 120 to 1,363 s each on 16 vCPUs (AMD EPYC, Intel Xeon).", "HSE06 single point, 4 runs (164 atoms): 431 to 812 s each on 16 vCPUs (AMD EPYC, Intel Xeon)."]}